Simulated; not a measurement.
{"formula": "KCaCoCl5", "space_group": "C2/c", "property": "relaxed structure and formation energy", "method": {"name": "r²SCAN+U+rVV10 (U = 2.3 eV on Co)", "program": "dft", "known_error": "On oxides and halides with a U in our tests, it missed measured formation enthalpies by 0.03 eV per atom and volumes by 2% on average. Its competing phases and elements may have used any of our builds. Put on one zero, their energies agreed within 0.13 meV per atom in nine of ten, but about one magnetic run in fifty ended in another state."}, "notes": ["A learned potential took the relaxation's first steps, and DFT finished it. No distortion of lower symmetry was looked for, except any that an order of spins or orbitals brings, so the crystal may be unstable against one.", "The hull is built from a list of measured and predicted phases of these elements, in the same method. Most of those were relaxed by a learned potential and then loosely by DFT, which in a few left the potential's cell as it was.", "The energies of the metals with a U, and of O₂, F₂ and Cl₂, each have a shift that is fitted to measured formation enthalpies.", "A label such as Cl1 counts that element's sites, in the structure's order.", "The formation energy is relative to bcc K, fcc Ca, Co's fitted energy and Cl₂'s fitted energy.", "Our list of phases has no other structure of this formula, so none was compared.", "Its gap is called direct or indirect in the zone of the magnetic cell, which is twice as large as the crystal's primitive cell and folds its bands.", "In our tests on five chlorides and bromides, the gap in r²SCAN with a U was up to 1.5 eV too narrow.", "r²SCAN+U+rVV10 can choose the wrong magnetic order, or give one to a crystal that really has none."], "caution": "Some of these results are doubtful; see the notes after them.", "values": {"formation_energy_eV_per_atom": -1.961, "energy_above_hull_meV_per_atom": 40, "band_gap_eV": 3.79, "gap_is_direct": false, "least_direct_gap_eV": 3.81, "density_g_per_cm3": 2.33, "volume_Å3_per_atom": 28.1, "magnetic_order": "antiferromagnetic", "kind_of_order_is_decided_in_this_method": false, "net_moment_μB_per_formula_unit": 0.0, "dimensions_of_bonding": 3, "is_polar": false, "nearest_neighbours_Å": {"Co–Cl": 2.28, "Ca–Cl": 2.62, "K–Cl": 3.02}, "neighbours": {"K": "9 Cl (5 at 3.02 to 3.18 and 4 at 3.71 to 3.92 Å) and 1 Co at 3.91 Å", "Ca": "6 Cl (2 at 2.62, 2 at 2.76 and 2 at 2.78 Å) [CaCl₆ octahedron, angles 83 to 97°]", "Co": "4 Cl (2 at 2.28 and 2 at 2.29 Å) [CoCl₄ tetrahedron, angles 103 to 115°]", "Cl1": "2 Ca at 2.62 Å (130° apart) and 1 K at 3.02 Å", "Cl2": "1 Co at 2.28 Å, 1 Ca at 2.76 Å and 2 K at 3.10 and 3.71 Å", "Cl3": "1 Co at 2.29 Å, 1 Ca at 2.78 Å and 2 K at 3.18 and 3.92 Å"}, "lowest_mixture_of_other_formulas": [{"formula": "KCaCl3", "space_group": "Cmcm", "share_of_atoms": 0.625, "formation_energy_eV_per_atom": -2.567, "structure_is_by_analogy": true}, {"formula": "CoCl2", "space_group": "R-3m", "share_of_atoms": 0.375, "formation_energy_eV_per_atom": -1.06, "structure_is_from": "the Materials Project"}], "energy_above_that_mixture_meV_per_atom": 40}, "structure": {"cell": {"a": 8.725, "b": 11.749, "c": 9.507, "beta": 112.68}, "sites": [["K", "4e", 0, 0.3503, 0.25], ["Ca", "4a", 0, 0, 0], ["Co", "4e", 0, 0.6828, 0.25], ["Cl", "4e", 0, 0.0934, 0.25], ["Cl", "8f", 0.1249, 0.2085, 0.6267], ["Cl", "8f", 0.1756, 0.4306, 0.9401]], "relaxed_in": "r²SCAN+U+rVV10 (U = 2.3 eV on Co)", "before_relaxation": {"source": "a calculated one from the Alexandria database", "space_group": "C2/c", "cell": {"a": 8.979, "b": 11.891, "c": 9.803, "beta": 113.4}, "sites": [["K", "4e", 0, 0.3447, 0.25], ["Ca", "4a", 0, 0, 0], ["Co", "4e", 0, 0.683, 0.25], ["Cl", "4e", 0, 0.0869, 0.25], ["Cl", "8f", 0.1168, 0.2099, 0.6278], ["Cl", "8f", 0.1759, 0.4318, 0.9265]]}}, "notes_on_the_results": {"notes": ["The lowest orders that were compared lie within 1 meV per magnetic atom of each other, so in this method the crystal would order only below about 10 K, if at all, unless other pairs of spins couple more strongly.", "Through its 6 Cl, Ca shares corners with 2 Ca (Ca–Cl–Ca 130°) and 4 Co. Through its 4 Cl, Co shares corners with 4 Ca. That count leaves out K.", "The magnetic order is undecided, since the lowest states are too close to rank with confidence.", "The gap depends on the order: in r²SCAN+U+rVV10 and on the same k-points, another state, with a net moment of 3.0 μB per formula unit, has a gap that is 0.08 eV narrower.", "Occupations of the d shells' natural orbitals, out of 1 for each spin, with U = 2.3 eV on Co: Co, majority 1.00 × 5 and minority 0.99 × 2, 0.11, 0.10 × 2.", "The electrons with a U may settle in several states, and this is the lowest that a search found in this cell."]}, "run_times": {"relaxation_and_ground_state": ["The learned potential PET-OMat, first guess at the structure, which DFT may not use (16 atoms): 11 s on 4 vCPUs (Intel Xeon).", "r²SCAN+U+rVV10 single point, 22 runs (spin-polarised): from 9 s (16 atoms, 24 k-points, light settings) to 76 s (32 atoms, 48 k-points) on 16 vCPUs, summing to 7.4 min.", "r²SCAN+U+rVV10 single point (16 atoms, 24 k-points, light settings): 17 s on 4 vCPUs (Intel Xeon).", "r²SCAN+U+rVV10 search for the lowest filling of the orbitals, 2 runs (spin-polarised, light settings): 60 s (32 atoms, 4 k-points) and 2.9 min (16 atoms, 9 k-points) on 4 vCPUs (Intel Xeon).", "r²SCAN+U+rVV10 relaxation (16 atoms, 3×3×3 k-mesh, spin-polarised, 5 steps): 17 s on 16 vCPUs (Intel Xeon).", "r²SCAN+U+rVV10 single point with band energies, 2 runs (32 atoms, 48 k-points, spin-polarised): 2.0 min (bands at 56 k-points) and 2.2 min (bands at 33 k-points) on 16 vCPUs (Intel Xeon).", "Together these used 3.5 vCPU-hours."]}}